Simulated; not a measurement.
{"formula": "TiRu3Al2", "space_group": "P4/mmm", "property": "orbital make-up of the electronic states", "method": {"name": "r²SCAN, with Löwdin's projections of the states", "program": "our DFT code", "known_error": "In our tests on 61 crystals, our DFT code and VASP agreed within 0.05 eV on a centre and 1 point on a share nine times in ten, but another choice of orbitals often changes a share by 10 to 60% of itself, and typically moves a centre by 0.1 eV, or by 0.3 for an early metal's d and 0.7 for a metal's p."}, "notes": ["Our DFT code projects the states on free atoms' orbitals, made orthogonal by Löwdin's method, and our own script averages over energy, so counts and shares are approximate.", "A shell's centre is the mean energy of the middle 80% of its filled states, over all its element's atoms, and its marks are the means around their 10% and 90% points. Its count includes its share of the bonds, so a formally empty shell has one too.", "Energies are from the Fermi level, and states are counted down to −12 eV, or −17 for Ti 3d and Al 3p. A shell may have gaps between its marks, so its centre is a mean and needn't be a level. Weight in a distant band can pull a mark far out, and the centre too.", "Densities of states are of both spins, and are converged to about 5%, except beside narrow peaks and in dips. Those at the Fermi level are averaged over about 0.1 eV, so beside a steep edge they take in its tail.", "The rest of the states lies in shells that aren't named, such as most elements' outer s, or in no orbital, as between the atoms. Most metals' empty p shells aren't projected on, so their neighbours' counts and shares take in part of that weight."], "values": {"filled_shells": {"Ti 3d": {"electrons_per_atom": 2.7, "centre_eV": -2.29, "lower_mark_eV": -4.0, "upper_mark_eV": -0.8}, "Ru 4d": {"electrons_per_atom": 7.5, "centre_eV": -2.2, "lower_mark_eV": -4.4, "upper_mark_eV": -0.5}, "Al 3p": {"electrons_per_atom": 2.0, "centre_eV": -3.53, "lower_mark_eV": -6.7, "upper_mark_eV": -0.8}}, "states_at_the_fermi_level_per_eV_per_atom": 0.69, "mean_states_per_eV_per_atom_in_ranges_from_the_fermi_level": {"−1.5 to 0 eV": 1.15, "−0.3 to 0 eV": 0.77, "0 to 0.3 eV": 0.47, "0 to 1.5 eV": 0.24}, "shares_at_the_fermi_level_percent": {"Ru 4d": 72, "Al 3p": 11, "Ti 3d": 7, "the rest": 9}, "states_at_the_fermi_level_per_eV_per_atom_of_its_element": {"Ti 3d": 0.29, "Ru 4d": 0.99, "Al 3p": 0.23}}, "structure": {"cell": {"a": 3.023, "c": 8.973}, "sites": [["Ti", "1a", 0, 0, 0], ["Ru", "1d", 0.5, 0.5, 0.5], ["Ru", "2h", 0.5, 0.5, 0.1691], ["Al", "2g", 0, 0, 0.3368]], "relaxed_in": "r²SCAN", "starting_structure": "a calculated one from the Alexandria database"}, "ground_state": {"method": "r²SCAN", "program": "our DFT code", "energy_above_hull_meV_per_atom": 18, "magnetic_order": "none"}, "notes_on_the_results": {"notes": ["Within 1.5 eV of the Fermi level the density of states, per eV and atom and averaged over about 0.1 eV, is highest (1.62) at −1.10 eV. Within 1.5 eV of the Fermi level it is lowest (0.089) at +1.05 eV."]}, "run_times": {"this_property": ["Our DFT code, r²SCAN single point with density of states (6 atoms, 576 k-points, 3,872-point k-mesh for the density of states): 28 s on 4 vCPUs (AMD EPYC)."]}}